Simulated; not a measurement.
{"film": "amorphous In–Zn oxide (In:Zn = 1:1)", "defect": "one H in an oxygen vacancy", "method": "Plane-wave PAW DFT in VASP 6.6.1, with the potentials In_d, Ga_d_GW, Zn, O and H, at 450 eV, in a periodic amorphous cell of about 72 metal atoms, made self-consistent at the one k-point (¼, ¼, ¼). Each run begins with a rough one in PBEsol, which in a charged cell gives a BRMIX warning, as it starts from neutral atoms. Every run is a single point at a structure that r²SCAN relaxed in our DFT code, in a cell that a learned potential had quenched. A defect's structure is a minimum from a search about one site. It needn't be the lowest there, nor its charge the stable one. The cell has one defect for about 100 O, and a uniform background cancels any charge. Its O are matched to the perfect film's by the least movement, which also names any vacant site, and a distance from the defect is from the nearest of that site and its H. r²SCAN and LAK are meta-GGAs, and HSE06 is a screened hybrid. A shift is a core electron's binding energy, as XPS sees it, less its element's mean in the perfect cell. An initial-state shift has no hole, and is that of the depth of r²SCAN's 1s level, for the metals too. A shift with the hole comes from the cost in total energy of taking an electron from one atom's O 1s, In 3d, Ga 2p or Zn 2p shell and out of the cell, while the valence electrons relax, without spin, and the atoms and the other core electrons are held. That cost less the 1s level's depth is set against its mean over eight O, or two atoms of that metal, drawn at random from the perfect cell, and the difference is added to the initial-state shift. A defect's cell is aligned with the perfect one on the levels of the half of the atoms that lie furthest from the defect. The atoms described are any hydroxyl's O, the nearest metal to any H on metal and, where electrons are trapped, the nearby metal or pair of metals whose spheres gain most s electrons in r²SCAN. Beside an H, those must also match the metals that hold the electrons in our DFT code. If that leaves no O or no metal, the most changed one is added, which is that within 4 Å whose 1s level the defect moves most, up or down. In, Ga and Zn count as bonded to O within 2.65, 2.35 and 2.5 Å, and to H within 2.45, 2.2 and 2.25, and H to O within 1.3.", "film's_making": "The film is modelled by 7 cubic, periodic and stoichiometric cells of 162 atoms, with no surface and no hydrogen of their own. A learned potential cooled each from a melt, at 10 K/ps from 1,900 to 700 K, at no pressure. 5 more of this film's cells were dropped for beginning to crystallise. r²SCAN relaxed the cells to zero pressure, though a cube keeps a shear stress of about 1 GPa, and aged them: it put a vacancy (neutral, and +2) or a proton at each O, or a hydride beside each metal atom, relaxed, undid that and relaxed again, and kept any form that was over 0.04 eV lower with no O–O or metal–metal bond. A wider search can still find lower ones. A sputtered or ALD film isn't made so, and its structure may differ.", "known_errors": "An initial-state shift can have the wrong sign beside a defect: in our first 450 or so defects, r²SCAN's hole added 0.4 to 1.0 eV at a hydroxyl, and took 0.3 to 1.0 eV from a metal with trapped electrons, 0.2 ± 0.1 from a hydride's metal and 0.1 ± 0.2 from an O beside a vacancy. Beside a charged defect that was alone, with no free carriers, the shifts would be roughly 0.2 eV higher for each positive charge and lower for each negative one, which can be 100% of them, and that isn't added. The few drawn atoms leave the zero of the shifts with a hole unsure by about 0.04 eV, or 8% of a shift of 0.5 eV. In five defects' cells, a cutoff of 600 eV or four k-points moved r²SCAN's shifts by at most 0.01 eV, or 2% of their mean size. Between gases, such shifts were within about 5% of those of PySCF with all electrons, though each metal had only two or three gases. No larger cell was tried, and no second code has repeated a film.", "lab_check": "Against hydroxyls' measured O 1s shifts in eight crystalline hydroxides and oxyhydroxides, r²SCAN's were 14% (0.16 eV) off on average, mostly too small, which passes our bar of 25%. LAK's and HSE06's were 12% off. In amorphous InGaZnO₄, ZnGa₂O₄ and ZnAl₂O₄, seven separations of O 1s from a metal's line, less the same in that metal's own oxide, were 92% (0.23 eV) off in r²SCAN, which misses that bar, though the sources themselves scatter by 0.1 to 0.3 eV. The shifts of metal–metal bonds in GaSe and InSe had the right sign and were 33% too small, but are too few for a test. No shift at a vacancy or a hydride was checked.", "series": "XPS shifts: single H atoms in oxygen vacancies in amorphous In–Zn oxide (In:Zn = 1:1)", "cell": {"name": "cell 2, site 93", "atoms_with_no_defect": "In36 Zn36 O90", "side_Å": 12.77, "film's_density_g/cm³": 6.32}, "charge": "+1", "hydrogen_is": "H on metal", "metals_about_the_vacant_site_in_the_perfect_film": "InZn3", "atoms_within_4_Å_of_the_defect_or_described_below,_by_their_numbers_in_this_cell,_xyz_in_Å": "the vacant site: -0.20 -0.16 0.28; H 161: 0.00 0.00 0.00; Zn 52: -1.69 0.04 -0.81; In 11: 1.00 -1.61 -0.05; Zn 37: 0.81 1.73 0.32; Zn 71: -1.61 -1.12 2.30; O 100: -2.03 -1.82 -0.75; O 88: -0.06 -2.37 1.94; O 120: 2.09 1.49 -1.21; O 101: -2.88 0.15 1.23; O 148: -0.88 2.53 1.12; Zn 50: 1.05 0.59 -2.65; O 145: -0.87 0.35 -2.78; O 127: 1.70 -1.24 -2.17; O 138: 1.82 1.56 1.96; O 96: 2.61 -1.36 1.15; Zn 39: -2.17 1.62 2.37; O 104: -2.78 1.55 -1.22; O 121: -1.06 0.44 3.54; O 151: 0.82 -3.69 -0.42; Zn 56: 2.84 -0.05 2.50; O 155: -0.52 3.16 -2.01; Zn 58: -2.13 3.19 -0.31; In 15: -1.21 -3.63 -1.34", "atoms": [{"line": "O 1s of atom 121", "is": "the most changed O within 4 Å", "neighbours_(and_how_many_O_each_metal_has)": "Zn at 2.00 Å (4 O), Zn at 2.03 Å (4 O), Zn at 2.07 Å (4 O), In at 2.21 Å (6 O)", "from_the_defect_Å": 3.42, "in_the_perfect_film": "Zn at 1.91 Å (4 O), Zn at 1.95 Å (4 O), In at 2.09 Å (6 O)", "moved_from_there_Å": 0.28, "initial-state_shift_in_r²SCAN_eV": 0.21, "of_which_the_change_from_the_perfect_film_eV": 0.73, "shift_with_the_hole_eV": {"r²SCAN": 0.21, "LAK": 0.19, "HSE06": 0.19}}, {"line": "Zn 2p of atom 52", "is": "the nearest metal to an H on metal", "neighbours": "O at 1.89, 1.91, 2.16 and 2.36 Å; H at 1.88 Å; nearest metal In at 3.17 Å", "from_the_defect_Å": 1.86, "in_the_perfect_film": "O at 1.92, 1.95, 1.97 and 2.05 Å; nearest metal Zn at 2.83 Å", "moved_from_there_Å": 0.2, "initial-state_shift_in_r²SCAN_eV": 0.41, "of_which_the_change_from_the_perfect_film_eV": 0.58, "shift_with_the_hole_eV": {"r²SCAN": 0.26, "LAK": 0.25, "HSE06": 0.24}}], "other_atoms_within_4_Å": {"columns": "the atom (and its neighbours), its distance from the defect in Å, its initial-state shift in r²SCAN, and the change in that from the perfect film, in eV", "rows": ["In 11 (4 O and 1 H, was 5 O) 1.90 0.75 0.60", "Zn 37 (4 O and 1 H, was 4 O) 1.93 0.57 0.68", "Zn 71 (4 O, was 5 O) 2.64 0.47 0.25", "O 100 (In2Zn, was In2Zn2) 2.67 -0.32 -0.32", "O 88 (In2Zn2) 2.76 0.59 0.35", "O 120 (In2Zn2) 2.84 -0.04 0.03", "O 101 (InZn4, was InZn3) 2.86 -0.23 0.20", "O 148 (InZn3) 2.90 0.05 0.20", "Zn 50 (4 O) 2.91 0.18 -0.05", "O 145 (InZn3) 2.93 -0.06 -0.12", "O 127 (In2Zn2) 3.02 0.46 -0.03", "O 138 (InZn3) 3.10 0.09 0.08", "O 96 (InZn2) 3.16 -0.13 0.05", "Zn 39 (4 O) 3.38 -0.13 0.38", "O 104 (In2Zn2) 3.41 -0.23 0.05", "O 151 (In3Zn) 3.74 0.46 0.04", "Zn 56 (4 O) 3.77 -0.15 0.04", "O 155 (In3Zn) 3.78 -0.48 0.01", "Zn 58 (5 O) 3.85 -0.29 0.09", "In 15 (6 O) 3.96 -0.46 -0.09"]}, "initial-state_shifts_in_r²SCAN_of_the_cell's_89_O": {"mean_change_from_the_perfect_film_of_the_13_within_4_Å_eV": 0.1, "greatest_eV": {"here": 0.66, "at_the_same_sites_in_the_perfect_film": 0.64}, "number_over_+0.8_eV": {"here": 0, "at_the_same_sites_in_the_perfect_film": 0}}, "rough_addition_to_the_shifts_beside_the_defect_if_it_were_alone,_with_no_background_or_free_carriers,_as_a_point_charge_in_the_film's_calculated_static_permittivity_eV": 0.18, "mean_seconds_for_one_hole_on_16_vCPUs,_with_the_last_two_starting_from_r²SCAN's_orbitals": {"the start in PBEsol": 157, "r²SCAN": 338, "LAK": 487, "HSE06": 2062}, "run_times": ["r²SCAN ground state, with core levels and field gradients, in VASP, 2 runs (162 atoms): 543 to 1,083 s each on 16 vCPUs (AMD EPYC, Intel Xeon).", "single points with a core hole in r²SCAN, then LAK, then HSE06, in VASP, 2 runs (162 atoms): 2,640 to 3,448 s each on 16 vCPUs (AMD EPYC).", "LAK ground state, with core levels and field gradients, in VASP (162 atoms): 603 s on 16 vCPUs (Intel Xeon).", "HSE06 ground state, with core levels and field gradients, in VASP (162 atoms): 2,413 s on 16 vCPUs (Intel Xeon)."]}